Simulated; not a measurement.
{"formula": "Sb8Se3S9", "space_group": "P-1", "property": "point defect", "of": {"defect": "S on Sb's site", "site": ["Sb", "2i", 0.3606, 0.168, 0.473]}, "method": {"name": "HSE06 supercell at one k-point, with the atoms held where r²SCAN+rVV10 left them after a search in PBEsol, and corrected for its size", "program": "VASP 6.6.1, with our DFT code for the band gap and the permittivities, and pydefect 0.10.1 for the correction", "known_error": "This sort of defect wasn't checked systematically, but donors' levels deeper than 0.1 eV were 0.3 eV from measured ones on average, and anion vacancies' 0.5 eV."}, "notes": ["Only the nearest neighbours are listed, so longer bonds may be left out.", "The remaining notes are on the crystal's structure and ground state.", "The gap in r²SCAN+rVV10 is typically 20 to 30% too narrow, by our tests."], "values": {"host_band_gap_eV": 1.68, "stable_charges": [1, -1], "transition_levels": [{"charges": "+1/-1", "above_valence_band_eV": 0.58, "below_conduction_band_eV": 1.1}]}, "structure": {"cell": {"a": 7.746, "b": 11.295, "c": 12.222, "alpha": 90.31, "beta": 108.35, "gamma": 90}, "sites": [["Sb", "2i", 0.0511, 0.4671, 0.3536], ["Sb", "2i", 0.113, 0.3342, 0.9701], ["Sb", "2i", 0.1396, 0.8228, 0.5312], ["Sb", "2i", 0.2049, 0.96, 0.1508], ["Sb", "2i", 0.3083, 0.0334, 0.8532], ["Sb", "2i", 0.3606, 0.168, 0.473], ["Sb", "2i", 0.3928, 0.6721, 0.0293], ["Sb", "2i", 0.4448, 0.5336, 0.6462], ["Se", "2i", 0.0186, 0.1958, 0.7832], ["Se", "2i", 0.0961, 0.8691, 0.944], ["Se", "2i", 0.2711, 0.3048, 0.2863], ["S", "2i", 0.0633, 0.0613, 0.3783], ["S", "2i", 0.1461, 0.3757, 0.5458], ["S", "2i", 0.187, 0.5591, 0.1204], ["S", "2i", 0.2284, 0.6893, 0.7044], ["S", "2i", 0.3143, 0.4431, 0.8739], ["S", "2i", 0.3492, 0.6203, 0.4515], ["S", "2i", 0.3983, 0.1231, 0.0468], ["S", "2i", 0.4345, 0.9414, 0.6212], ["S", "2i", 0.4776, 0.8063, 0.2051]], "relaxed_in": "r²SCAN+rVV10", "starting_structure": "an ordered model of a disordered alloy, made by putting other elements into a structure from the Materials Project or the Crystallography Open Database and relaxing it with the learned potential PET-OMat"}, "ground_state": {"method": "r²SCAN+rVV10", "program": "our DFT code", "energy_above_hull_meV_per_atom": 4, "magnetic_order": "none"}, "notes_on_the_results": {"notes": ["Charges from +1 to −1 were calculated, in a supercell of 80 atoms whose images lie 12.2 Å apart. There, at one mean-value k-point, away from Γ, VASP relaxed eleven defect structures with PBEsol, and then, with r²SCAN+rVV10, the best at each charge that the defect held. A relaxation stops, often at its first step in the second functional, once it is predicted to gain under 4 meV more in the first or 8 meV in the second, and that gain is counted. One that runs out of steps may have up to 50 meV left. The size correction (after Kumagai and Oba) uses a static permittivity of 12 to 106 by axis. Of three sites it is on the one that is lowest at a charge of +1, by 0.06 and 0.14 eV in PBEsol. Its other charges were started only there, and on another site its levels may differ. Of the eight sites that Sb has, only three were calculated.", "VASP then ran HSE06 on four of the defect's structures and on the perfect cell, with the atoms held. Those are the states that were stable in r²SCAN or might become so, and the hybrid hasn't tested any other charge. The valence-band top is the perfect cell's highest level, moved by r²SCAN's step from its k-point to the true top, and the gap of 1.7 eV is HSE06's by our DFT code. These values leave out spin–orbit coupling, which narrows the ground state's gap by 0.04 eV.", "As the Fermi level rises through the gap, the defect's charge goes from +1 to −1. (+1/−1) lies 0.58 eV above the valence-band top and 1.10 eV below the conduction-band bottom. It takes more than one electron at once (negative U), and there the charge 0 lies 0.23 eV higher.", "Counting from the valence-band top, the study from r²SCAN+rVV10's energies, in the same gap, has (+1/−1) at 0.56 eV.", "At a charge of +1, it has 2 S at 2.04 Å and 1 Se at 2.33 Å, where Sb had 2 S at 2.54 Å and 1 Se at 2.67 Å, and lies 0.7 Å off the site. At a charge of −1, it has 1 S at 2.03 Å and 1 Se at 2.24 Å, where Sb had 2 S at 2.54 Å and 1 Se at 2.67 Å (of which 1 S is now 3.32 Å away), and lies 0.8 Å off the site."]}, "run_times": {"this_property": ["Our DFT code, r²SCAN single point, 2 runs (40 atoms): 12 s (12 k-points) and 31 s (45 k-points) on 16 vCPUs (AMD EPYC).", "Our DFT code, r²SCAN single point with band energies, 6 runs (40 atoms): from 18 s (12 k-points, bands at 15 k-points) to 62 s (12 k-points, bands at 69 k-points) on 16 vCPUs (AMD EPYC), summing to 3.8 min.", "Our DFT code, HSE06 single point with band energies (40 atoms, 6 k-points, bands at 5 k-points): 7.8 min on 32 vCPUs (AMD EPYC).", "Our DFT code, r²SCAN DFPT Γ-point phonons, permittivity and Born charges with their ground state (40 atoms, 24 k-points, further k-points of its own for the field's response): 13 min on 16 vCPUs (AMD EPYC).", "Our DFT code, r²SCAN DFPT Γ-point phonons with their ground state (40 atoms, 90 k-points): 33 min on 16 vCPUs (AMD EPYC).", "pydefect, finite-size charge corrections, 19 runs: 2 to 4 s each on 4 vCPUs (AMD EPYC), summing to 57 s.", "Its runs, timed or not, include those on the perfect crystal, and the semilocal search for the defect's structures."]}}